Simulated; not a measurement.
{"formula": "BaNiRhZn", "space_group": "R3m", "property": "magnetic ground state among collinear orders", "method": {"name": "r²SCAN", "program": "dft", "known_error": "On metals of V to Ni other than oxides and halides in our tests, it told rightly whether a magnet has a net moment or is an antiferromagnet in 82 of 96, made strong magnets' net moments 14% too large on average, and gave moments to 13 of 22 that have no magnetic order. Its competing phases and elements may have used any of our builds. Put on one zero, their energies agreed within 0.13 meV per atom in nine of ten, but about one magnetic run in fifty ended in another state."}, "notes": ["The moments are spins alone, and a site's is that within a sphere whose radius is about 0.4 of its atom's shortest bond.", "Moments that are too large can reverse the polarisation's sign, as they do in iron.", "In our tests r²SCAN made most magnetic metals' net moments too large, a few by over half. A weak moment can be several times too large, and even a large one may not be real."], "caution": "Some of these results are doubtful; see the notes after them.", "structure": {"cell": {"a": 4.332, "c": 16.336}, "sites": [["Ba", "3a", 0, 0, 0], ["Ni", "3a", 0, 0, 0.1761], ["Rh", "3a", 0, 0, 0.8202], ["Zn", "3a", 0, 0, 0.4976]], "relaxed_in": "r²SCAN", "starting_structure": "a calculated one from the Alexandria database"}, "values": {"magnetic_order": "ferromagnetic", "kind_of_order_is_decided_in_this_method": false, "net_moment_μB_per_formula_unit": 0.36, "magnetisation_T": 0.047, "site_moments_μB": {"Ni": 0.28, "Rh": 0.15}, "spin_polarisation_at_fermi_level_percent": -10, "list_of_orders": [{"order": "parallel spins (0.1 μB on Rh)", "energy_meV_per_magnetic_atom": 0}, {"order": "spins opposed in all of the Ni–Ni pairs at 5.99 Å (0.1 μB on Rh)", "energy_meV_per_magnetic_atom": 1.2}, {"order": "no moments", "energy_meV_per_magnetic_atom": 4.2}]}, "ground_state": {"method": "r²SCAN", "program": "dft", "energy_above_hull_meV_per_atom": 29}, "notes_on_the_results": {"notes": ["By their coarse meshes of k-points, the list's energies can be several meV off.", "The polarisation is averaged over about 0.1 eV, and is negative since it favours the minority spin.", "The magnetic order is undecided, since the lowest states are too close to rank with confidence. One of them has opposed spins and no net moment, and the values are for another. DFT often gives a metal weak moments that the real one lacks, so this one's may not be real.", "This is the lowest state found from six collinear starts. The list's distances and energies, per Ni or Rh atom, are from rougher runs with fewer k-points, on the structure relaxed from parallel spins. With the full k-points, and relaxed only where that promised a gain, the best other state (spins opposed in all of the Ni–Rh pairs at 5.66 Å and all of Ni–Ni at 5.99 Å) lies 0.5 meV per Ni or Rh atom higher."]}}